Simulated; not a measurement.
{"formula": "NbVAu", "space_group": "P-1", "property": "magnetic moments under pressure", "method": {"name": "r²SCAN, from cells of slightly less and more volume with the shape and atoms relaxed, at 0 K", "program": "dft", "known_error": "In our tests of r²SCAN on three strongly magnetic metals, the net moment's fall with pressure was within 12% of the measured one in two of them, but three times too small in YFe₂, and in 29 crystals whose d ln m/d ln V was 1 or more, another meta-GGA found no magnetic order in half, and typically differed by a factor of two in the rest."}, "notes": ["r²SCAN can give V, Cr or Mn moments that are too large, or that the real metal lacks, and may then make it far too soft. In one test, on ten metals in which a third or more of the atoms were of those elements and had at least 1 μB, three bulk moduli were 24 to 43% below the measured ones, and the rest within 18%.", "The values leave out spin–orbit coupling."], "caution": "The crystal's structure or ground state is in some doubt; see the notes after the results.", "structure": {"cell": {"a": 2.732, "b": 5.546, "c": 6.861, "alpha": 98.37, "beta": 99.89, "gamma": 102.46}, "sites": [["Nb", "2i", 0.1806, 0.0903, 0.3344], ["V", "2i", 0.1524, 0.5845, 0.3468], ["Au", "2i", 0.4519, 0.7426, 0.0082]], "relaxed_in": "r²SCAN", "starting_structure": "a calculated one from the Alexandria database"}, "values": {"log_moment_slope_with_log_volume": 5.88, "hydrostatic_bulk_modulus_GPa": 153}, "ground_state": {"method": "r²SCAN", "program": "dft", "energy_above_hull_meV_per_atom": 87, "magnetic_order": "antiferromagnetic"}, "notes_on_the_results": {"notes": ["With 2% less and more volume (steps of 0.02 in ln V), and the shape and atoms relaxed, in the same magnetic order, the pressure changes by +3.18 and −2.93 GPa, which is a bulk modulus of 153 GPa. Each 1% of volume changes a by 0.24%, b by 0.52% and c by 0.24%, and the angles too.", "The integral of the spin density's size, which is 0.53 μB per atom, changes by −12.56% when squeezed and by +10.97% when stretched, so d ln m/d ln V is 5.88.", "The remaining notes are on the crystal's structure and ground state.", "Only some starts reach its moments, and DFT often gives such a metal moments that the real one lacks, so this one's may not be real."]}, "run_times": {"this_property": ["r²SCAN relaxation in a fixed cell, 11 runs (12 atoms, 480 k-points, spin-polarised): from 90 s (2 steps) to 4.8 min (4 steps) on 16 vCPUs, summing to 31 min."]}}